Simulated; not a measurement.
{"formula": "HgZnTe2", "space_group": "P-4m2", "property": "point defect", "of": {"defect": "Zn vacancy"}, "method": {"name": "HSE06 supercell at one k-point, with the atoms held where r²SCAN+rVV10 left them after a search in PBEsol, and corrected for its size", "program": "VASP 6.6.1, with our DFT code for the band gap and the permittivities, and pydefect 0.10.1 for the correction"}, "notes": ["At a charge of 0 or above, the vacancy's holes can bond the anions around it in many ways. So further starting structures brought those anions together, or moved one towards the empty site. The most promising new structures, if any, were also relaxed in r²SCAN+rVV10, and count where it finds them clearly lower. A still lower one isn't ruled out.", "The remaining notes are on the crystal's structure and ground state.", "The ground state's two gaps alone don't show whether spin–orbit coupling has inverted the bands.", "Without spin–orbit coupling, a narrow gap in r²SCAN+rVV10 of a compound of Sb, Te, Hg or Tl can be too wide as well as too narrow.", "With spin–orbit coupling a gap in r²SCAN+rVV10 is usually too narrow, unless the bands are inverted, so it needn't be nearer the real one than the gap without."], "caution": "Some of these results are doubtful; see the notes after them.", "structure": {"cell": {"a": 4.439, "c": 6.341}, "sites": [["Hg", "1a", 0, 0, 0], ["Zn", "1c", 0.5, 0.5, 0.5], ["Te", "2g", 0, 0.5, 0.2717]], "relaxed_in": "r²SCAN+rVV10", "starting_structure": "a calculated one from the Materials Project"}, "values": {"host_band_gap_eV": 0.97, "stable_charges": [0, -2], "further_charges_may_be_stable": true, "transition_levels": [{"charges": "0/-2", "above_valence_band_eV": 0.23, "below_conduction_band_eV": 0.74}]}, "ground_state": {"method": "r²SCAN+rVV10", "program": "our DFT code", "energy_above_hull_meV_per_atom": 11, "magnetic_order": "none"}, "notes_on_the_results": {"notes": ["Charges from +4 to −2 were calculated, in a supercell of 48 atoms whose images lie 11.8 Å apart. There, at one mean-value k-point, away from Γ, VASP relaxed 32 defect structures with PBEsol, and then, with r²SCAN+rVV10, the best at each charge that the defect held. A relaxation stops, often at its first step in the second functional, once it is predicted to gain under 4 meV more in the first or 8 meV in the second, and that gain is counted. One that runs out of steps may have up to 50 meV left. The size correction (after Kumagai and Oba) uses a static permittivity of 14.2 to 17.1 by axis. Across a direct gap of only 0.54 eV that permittivity may be too large, and so the correction too small.", "VASP then ran HSE06 on five of the defect's structures and on the perfect cell, with the atoms held. Those are the states that were stable in r²SCAN or might become so, and the hybrid hasn't tested any other charge. The valence-band top is the perfect cell's highest level, moved by r²SCAN's step from its k-point to the true top, and the gap of 1.0 eV is HSE06's by our DFT code. These values leave out spin–orbit coupling, which narrows the ground state's gap by 0.25 eV.", "As the Fermi level rises through the gap, the defect's charge goes from 0 to −2. (0/−2) lies 0.23 eV above the valence-band top and 0.74 eV below the conduction-band bottom. It takes more than one electron at once, but there the charge −1 lies 0.07 eV higher, so near that a negative U isn't shown. No positive state was found to be stable in the gap (though the crossing (+2/0) lies only 0.07 eV inside the valence band).", "Counting from the valence-band top, the study from r²SCAN+rVV10's energies, in the same gap, has (0/−2) at 0.13 eV.", "At a charge of −2, its 4 nearest Te (at first 2.65 Å away) move about 0.2 Å inwards. At a charge of 0, its 4 nearest Te (at first 2.65 Å away) move by 0.1 to 0.6 Å inwards, and two Te have formed a bond of 2.86 Å.", "At a charge of +2, HSE06 leaves a force of 0.7 eV/Å, net of any in the perfect cell, on an atom of a localised state that misses being stable by 0.13 eV, so that state might gain up to some tenths of an eV by relaxing.", "The remaining notes are on the crystal's structure and ground state.", "Another structure of this formula, one built by analogy in space group I-42d, lies 8 meV per atom below the crystal."], "on_the_method": {"known_error": "This sort of defect wasn't checked systematically, but donors' levels deeper than 0.1 eV were 0.3 eV from measured ones on average, and anion vacancies' 0.5 eV."}}, "run_times": {"this_property": ["Our DFT code, r²SCAN single point, 2 runs (4 atoms): 7 s (72 k-points) and 8 s (294 k-points) on 4 vCPUs (AMD EPYC).", "Our DFT code, r²SCAN single point with band energies, 2 runs (4 atoms, 245 k-points): 7 s (bands at 3 k-points) and 15 s (bands at 100 k-points) on 4 vCPUs (AMD EPYC).", "Our DFT code, HSE06 single point (4 atoms, 108 k-points): 26 s on 16 vCPUs (Intel Xeon).", "Our DFT code, r²SCAN single point with band energies (4 atoms, 245 k-points, bands at 4 k-points): 8 s on 4 vCPUs (Intel Xeon).", "Our DFT code, r²SCAN DFPT Γ-point phonons, permittivity and Born charges with their ground state (4 atoms, 294 k-points, further k-points of its own for the field's response): 88 s on 16 vCPUs (Intel Xeon).", "pydefect, finite-size charge corrections, 36 runs: 2 to 4 s each on 4 vCPUs, summing to 1.8 min.", "Its runs, timed or not, include those on the perfect crystal, and the semilocal search for the defect's structures."]}}